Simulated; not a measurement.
{"material": "amorphous Nb₀.₈Ge₀.₂O₂.₄ on 4H-SiC", "family": "amorphous insulators on GaN and silicon carbide", "design": {"channel": "4H-SiC", "host": "Nb", "guest": "Ge", "share": 0.2, "nitrogen": 0}, "what": "one cell of amorphous Nb₀.₈Ge₀.₂O₂.₄", "formula": "Nb24Ge6O72", "method": "Quenched from the melt with the learned potential PET-MAD, which also gave the vibrations, and relaxed with its cell in r²SCAN (our DFT code). The gap with vibrations is from one snapshot, so its difference from the gap at rest is noisy. A gap is at Γ. It passes over one filled level for every 20 anions, and up to as many empty ones that are spread over fewer than ten atoms. Our DFT code is version 0.2.0, and VASP is version 6.6.1, in our patched build r10. PET-MAD gives forces in two ways, as the gradient of its energy and by a quicker direct prediction, which needn't agree with it. This cell was quenched with the gradient, and the glasses in the method's own check against measurements with the direct forces. The optical permittivity is from r²SCAN in VASP.", "check_against_measurements": {"summary": "Barriers for holes were compared with 18 photoemission values from three groups, mostly of simple oxides on GaN. A change of insulator within one group's values was 0.63 eV off, against 1.03 eV for predicting no change, but among the metal oxides alone it was hardly better than predicting no change. Barriers for electrons failed the same check (1.6 eV off, no better than no change), and oxynitrides, the interface's own dipole and the other properties are unchecked.", "properties": {"barrier for holes": {"bar": "missed, with an error in a change of 0.63 eV, where 0.5 was allowed and predicting no change gives 1.03", "least_change_taken_as_resolved": "0.65 eV"}}, "failed": {"barrier for electrons": "an error in a change of 1.63 eV, against a bar of 0.50 and 1.60 for predicting no change"}}, "known_limit": "Against 12 measured cases on GaN and SiC, ten of this method's conduction edges were within about 0.8 eV, as often high as low. MgO's was about 3 eV too low, and that of an oxide of Al and Ti 1.5 eV too high. So a change in the barrier for electrons between insulators was no better than predicting none.", "caveats": ["By our own rule, a cell is partly crystallised if its cations' strongest Bragg peak is over half a perfect crystal's. Glassy ones have 0.15 to 0.4 of it, and some lie between.", "The hybrid's gaps of these glasses can miss those of real films by about 2 eV either way. Silica's is 9.9 eV against a measured 8.9 (Afanas'ev and Stesmans, 2000), and MgO's barriers on GaN are 2.3 eV for holes and 0.1 for electrons, against a measured 1.2 and 2.8 (Supardan and colleagues, 2019)."], "quench_ps": 14.1, "partly_crystallised": false, "density_g_cm3": 3.594, "optical_permittivity_zz": 3.602, "gap_ev": {"r2scan": 3.363, "hse06": 4.385, "dielectric_dependent_pbe0": 5.402, "dielectric_dependent_pbe0_with_vibrations": 5.114}, "cations": {"Ge": {"anions_around": 4.167, "median_bond_angstrom": 1.748}, "Nb": {"anions_around": 5.208, "median_bond_angstrom": 1.929}}, "largest_force_left_ev_angstrom": 0.049, "structure_from_learned_potential": {"lattice_angstrom": [[12.05, 0.0, 0.0], [0.0, 12.05, 0.0], [0.0, 0.0, 12.05]], "sites_fractional": [["Ge", 0.7837, 0.363, 0.2425], ["Nb", 0.9132, 0.8801, 0.77], ["O", 0.4048, 0.6743, 0.134], ["O", 0.4544, 0.4517, 0.1543], ["Nb", 0.2561, 0.4521, 0.4093], ["O", 0.7769, 0.4115, 0.7494], ["O", 0.5915, 0.3747, 0.5188], ["Nb", 0.8486, 0.7295, 0.5349], ["O", 0.9842, 0.1553, 0.3728], ["O", 0.6403, 0.3896, 0.9423], ["Ge", 0.0238, 0.2824, 0.323], ["O", 0.5652, 0.6769, 0.2787], ["O", 0.9155, 0.3533, 0.5594], ["O", 0.4351, 0.3853, 0.7217], ["Nb", 0.4609, 0.5551, 0.0404], ["Nb", 0.1942, 0.7341, 0.959], ["O", 0.2896, 0.815, 0.2809], ["O", 0.8012, 0.9671, 0.7034], ["O", 0.0973, 0.9437, 0.375], ["O", 0.5144, 0.9612, 0.0609], ["Nb", 0.3979, 0.7049, 0.2887], ["O", 0.0913, 0.247, 0.2019], ["O", 0.4072, 0.1401, 0.207], ["O", 0.6292, 0.904, 0.5041], ["O", 0.2817, 0.3611, 0.2842], ["O", 0.5991, 0.1437, 0.4713], ["O", 0.9327, 0.4895, 0.9013], ["O", 0.1878, 0.7499, 0.1048], ["Ge", 0.8573, 0.3073, 0.6851], ["O", 0.4503, 0.7945, 0.4179], ["Nb", 0.9771, 0.0223, 0.4615], ["Nb", 0.0364, 0.9915, 0.9963], ["O", 0.033, 0.4925, 0.6904], ["Nb", 0.4283, 0.7146, 0.8039], ["Nb", 0.1388, 0.8671, 0.2473], ["O", 0.1263, 0.8795, 0.9375], ["O", 0.2855, 0.2718, 0.0801], ["O", 0.9165, 0.9446, 0.0903], ["O", 0.7552, 0.6098, 0.8818], ["Nb", 0.3525, 0.4687, 0.8237], ["Nb", 0.85, 0.8525, 0.2045], ["O", 0.7223, 0.271, 0.3367], ["O", 0.5343, 0.2477, 0.0875], ["O", 0.6063, 0.5291, 0.6883], ["Nb", 0.6711, 0.4916, 0.833], ["O", 0.7116, 0.8112, 0.111], ["O", 0.4939, 0.6048, 0.5144], ["O", 0.8495, 0.7393, 0.6835], ["O", 0.357, 0.4119, 0.5105], ["O", 0.8509, 0.6381, 0.0943], ["Nb", 0.3987, 0.2997, 0.1884], ["O", 0.3959, 0.4198, 0.9599], ["Nb", 0.624, 0.8725, 0.993], ["Nb", 0.7151, 0.0852, 0.7787], ["O", 0.5141, 0.5678, 0.8732], ["O", 0.8018, 0.9557, 0.3001], ["Nb", 0.0171, 0.478, 0.5427], ["O", 0.3729, 0.5933, 0.7147], ["O", 0.088, 0.3537, 0.9848], ["Nb", 0.5465, 0.0835, 0.1567], ["O", 0.9201, 0.3786, 0.2878], ["O", 0.7765, 0.3268, 0.1037], ["O", 0.8943, 0.786, 0.9059], ["O", 0.9493, 0.0076, 0.8716], ["O", 0.7918, 0.7254, 0.2898], ["O", 0.0705, 0.6476, 0.9312], ["O", 0.6086, 0.6026, 0.0706], ["Ge", 0.1442, 0.2505, 0.0697], ["O", 0.1001, 0.3666, 0.4193], ["Nb", 0.6842, 0.0201, 0.4235], ["O", 0.0359, 0.8628, 0.7001], ["O", 0.5388, 0.7793, 0.9067], ["O", 0.5937, 0.0168, 0.2865], ["O", 0.3248, 0.6189, 0.9362], ["O", 0.4972, 0.7782, 0.6732], ["O", 0.7174, 0.1902, 0.9013], ["O", 0.204, 0.4303, 0.8082], ["O", 0.4926, 0.3038, 0.3213], ["O", 0.6975, 0.7005, 0.5069], ["O", 0.1035, 0.1325, 0.9967], ["Nb", 0.4976, 0.4714, 0.5963], ["Ge", 0.673, 0.2573, 0.0228], ["Ge", 0.5978, 0.276, 0.4126], ["O", 0.927, 0.5953, 0.496], ["O", 0.9751, 0.2904, 0.7758], ["O", 0.1353, 0.973, 0.1449], ["O", 0.0377, 0.0636, 0.5815], ["O", 0.7051, 0.9572, 0.905], ["O", 0.3212, 0.5824, 0.3415], ["O", 0.8173, 0.0586, 0.4848], ["Nb", 0.6938, 0.6366, 0.2044], ["Nb", 0.5498, 0.7573, 0.5273], ["O", 0.997, 0.7976, 0.2355], ["O", 0.7223, 0.4949, 0.2587], ["Nb", 0.0474, 0.408, 0.8444], ["O", 0.9107, 0.8562, 0.4822], ["Nb", 0.8986, 0.64, 0.9529], ["O", 0.3081, 0.7974, 0.838], ["O", 0.5811, 0.0713, 0.7352], ["O", 0.7776, 0.1923, 0.6735], ["O", 0.1578, 0.5401, 0.5003], ["O", 0.6859, 0.1216, 0.1031]]}, "structure_after_r2scan": {"lattice_angstrom": [[11.855, -0.114, 0.4], [-0.114, 12.247, -0.188], [0.4, -0.188, 12.164]], "sites_fractional": [["Ge", 0.7813, 0.3662, 0.2395], ["Nb", 0.9141, 0.8834, 0.7729], ["O", 0.398, 0.6582, 0.1362], ["O", 0.4544, 0.4408, 0.1518], ["Nb", 0.2588, 0.4518, 0.4186], ["O", 0.7804, 0.4031, 0.7564], ["O", 0.5927, 0.3751, 0.513], ["Nb", 0.8485, 0.7402, 0.5407], ["O", 0.9832, 0.1671, 0.3828], ["O", 0.6364, 0.3898, 0.9482], ["Ge", 0.0159, 0.2922, 0.327], ["O", 0.5594, 0.6841, 0.2723], ["O", 0.9131, 0.3544, 0.5577], ["O", 0.4353, 0.3834, 0.7241], ["Nb", 0.4614, 0.5446, 0.045], ["Nb", 0.2008, 0.7367, 0.9567], ["O", 0.2865, 0.8117, 0.2809], ["O", 0.82, 0.9793, 0.7039], ["O", 0.0955, 0.9571, 0.3678], ["O", 0.5243, 0.9597, 0.0574], ["Nb", 0.3918, 0.7039, 0.2925], ["O", 0.071, 0.2521, 0.1963], ["O", 0.4012, 0.1358, 0.202], ["O", 0.6106, 0.9054, 0.4916], ["O", 0.2778, 0.3514, 0.2972], ["O", 0.5889, 0.1466, 0.4704], ["O", 0.9368, 0.4856, 0.9113], ["O", 0.1932, 0.7569, 0.101], ["Ge", 0.8579, 0.3015, 0.6821], ["O", 0.433, 0.7774, 0.4298], ["Nb", 0.9702, 0.0302, 0.4606], ["Nb", 0.048, 0.9902, 0.995], ["O", 0.0196, 0.4873, 0.699], ["Nb", 0.4432, 0.7091, 0.8112], ["Nb", 0.1401, 0.873, 0.2435], ["O", 0.1376, 0.8784, 0.933], ["O", 0.2835, 0.2748, 0.0872], ["O", 0.9227, 0.9422, 0.0885], ["O", 0.7624, 0.6021, 0.8759], ["Nb", 0.3493, 0.4703, 0.8249], ["Nb", 0.8478, 0.8548, 0.2024], ["O", 0.7162, 0.2683, 0.325], ["O", 0.5349, 0.2434, 0.088], ["O", 0.6167, 0.5188, 0.6889], ["Nb", 0.6712, 0.4865, 0.8353], ["O", 0.7149, 0.8166, 0.1069], ["O", 0.5073, 0.6006, 0.5169], ["O", 0.8247, 0.7587, 0.687], ["O", 0.3602, 0.4163, 0.514], ["O", 0.8443, 0.6386, 0.0893], ["Nb", 0.3948, 0.2925, 0.1941], ["O", 0.3778, 0.4247, 0.9616], ["Nb", 0.6379, 0.8721, 0.989], ["Nb", 0.719, 0.086, 0.7795], ["O", 0.5171, 0.5621, 0.8771], ["O", 0.7959, 0.9583, 0.2988], ["Nb", 0.0113, 0.484, 0.5517], ["O", 0.3898, 0.5873, 0.7158], ["O", 0.0881, 0.3413, 0.976], ["Nb", 0.5496, 0.0852, 0.1527], ["O", 0.9125, 0.3856, 0.2944], ["O", 0.78, 0.3348, 0.0996], ["O", 0.8901, 0.7823, 0.9012], ["O", 0.966, 0.0033, 0.8731], ["O", 0.7879, 0.7274, 0.2797], ["O", 0.0709, 0.6544, 0.9317], ["O", 0.6113, 0.5967, 0.0699], ["Ge", 0.1422, 0.2527, 0.0687], ["O", 0.0918, 0.3805, 0.4181], ["Nb", 0.6732, 0.0225, 0.419], ["O", 0.0352, 0.8486, 0.6959], ["O", 0.5582, 0.773, 0.9029], ["O", 0.5907, 0.0267, 0.2819], ["O", 0.3253, 0.6214, 0.9284], ["O", 0.5067, 0.771, 0.6744], ["O", 0.7224, 0.1946, 0.8992], ["O", 0.199, 0.4351, 0.8009], ["O", 0.4877, 0.2979, 0.3221], ["O", 0.7019, 0.7117, 0.497], ["O", 0.1156, 0.1295, 0.9988], ["Nb", 0.5021, 0.473, 0.6007], ["Ge", 0.6766, 0.2625, 0.0226], ["Ge", 0.5907, 0.2737, 0.4097], ["O", 0.9295, 0.605, 0.5134], ["O", 0.9731, 0.2825, 0.768], ["O", 0.143, 0.9717, 0.1396], ["O", 0.0261, 0.0665, 0.5812], ["O", 0.7241, 0.9583, 0.9026], ["O", 0.3183, 0.5791, 0.3453], ["O", 0.8045, 0.0568, 0.4837], ["Nb", 0.6935, 0.6323, 0.1997], ["Nb", 0.5475, 0.7545, 0.5244], ["O", 0.9964, 0.8048, 0.2335], ["O", 0.7158, 0.4958, 0.2573], ["Nb", 0.0436, 0.3979, 0.8432], ["O", 0.9119, 0.8634, 0.4827], ["Nb", 0.9008, 0.6404, 0.948], ["O", 0.3281, 0.8008, 0.8463], ["O", 0.5832, 0.0546, 0.7498], ["O", 0.7689, 0.1923, 0.6687], ["O", 0.1614, 0.5371, 0.5194], ["O", 0.6926, 0.1288, 0.0996]]}, "run_times": ["r²SCAN and HSE06 on the channel's crystal in our DFT code (8 atoms): 8 s on 16 vCPUs (Intel Xeon).", "melt and quench of the insulator on the channel with PET-MAD, 10 runs (282 atoms): 559 to 1,626 s each on 16 vCPUs (AMD EPYC, Intel Xeon).", "r²SCAN relaxation of the stack in our DFT code, 10 runs (378 atoms): 325 to 1,506 s each on 16 vCPUs (Intel Xeon).", "melt, quench and vibrations of the glass with PET-MAD, on its energy's gradient, 6 runs (102 atoms): 2,762 to 3,684 s each on 4 vCPUs (AMD EPYC).", "r²SCAN relaxation of the glass in our DFT code, 6 runs (102 atoms): 316 to 903 s each on 16 vCPUs (AMD EPYC, Intel Xeon).", "levels of the glass in our DFT code, once with HSE06 and twice with dielectric-dependent PBE0, 6 runs (102 atoms): 249 to 845 s each on 16 vCPUs (AMD EPYC, Intel Xeon)."]}